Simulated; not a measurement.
{"material": "Ti₂AlC on InAlP₂(001)", "family": "semiconductors under one contact", "design": {"semiconductor": "InAlP2", "face": "(001)", "contact": "Ti2AlC"}, "name": "Ti₂AlC on InAlP₂(001)", "semiconductor": "InAlP2", "semiconductor_face": "(001)", "contact": "Ti2AlC", "contact_structure": "MAX phase", "contact_space_group": "P6_3/mmc", "spin": "none, so any magnetic order is left out", "terminating_element": null, "segregated_element": null, "method": "Periodic cells of alternating semiconductor and contact, each with two interfaces and its own orientation of the contact, which takes the strain. The learned potential PET-MAD chose each cell's endings and arrangement. Our DFT code then relaxed all but the semiconductor's middle in r²SCAN (PAW, 480 eV). A barrier joins r²SCAN's Fermi level to the bulk's HSE06 band edges through the electrostatic potential in that middle, with spin–orbit coupling in the valence edge. It and the interface energy are means of the cell's two interfaces. The interface energy is against the bulk semiconductor and the strained contact, whose strain energy is the learned potential's, at the chemical potentials given, which are in the middle of any range that is left free, and against the pure element for any added atoms. That with no reservoir has each cell at the potentials that favour it least, of those that the two crystals allow with the difference between the two mixed elements held as given. A relaxation has settled once its forces are under 0.12 eV/Å and the next step promises under 0.03 eV, or once they are under 0.35 eV/Å and two steps have gained under 0.03 eV.", "check_against_measurements": {"summary": "The calculated electron barriers were compared with 84 published values, for cleanly laid metals and a few silicides on 16 semiconductors, and their difference between two semiconductors under one contact was 0.42 eV off (root mean square), or 0.38 eV without two partly finished cases. Diamond, SiC, GaN and ZnO were then set aside, as their barriers had been 0.6 to 1.2 eV off in separate checks of changing the contact, and on the other eleven it was 0.30 eV off, against 0.58 eV for predicting none, with barriers that were 0.16 eV too low on average, and nearly 0.4 eV on ZnS, ZnTe and CdTe. The difference between two contacts on one III–V crystal was worse than predicting none, and so was that between two nitrides or other such compounds on Si or Ge. On Ge, counting a later comparison, six of the seven contacts that were calculated under 0.35 eV measure 0.49 to 0.60. The ordered alloys, InAs, GaSb, AlSb, AlP, BP, BAs, BeTe, CdSe, the polar faces of CdS, compound contacts on any of these but Si and Ge, hole barriers, interface energies and the effect of changing the face are unchecked.", "properties": {"electron barrier": {"bar": "missed, with an error in a change of 0.42 eV, against a bar of 0.40 and 1.50 for predicting no change, once two partly finished cases are counted", "least_change_taken_as_resolved": "0.45 eV"}}, "failed": {"a barrier's change between two contacts on one III–V crystal": "an error in a change of 0.22 eV, against a bar of 0.40 and 0.17 for predicting no change", "a barrier's change between two nitrides or other such compounds on Si or Ge": "an error in a change of 0.36 eV, against a bar of 0.40 and 0.26 for predicting no change"}}, "notes": ["every interface is clean and at 0 K; the search lets the outer 3 to 4 Å of each crystal mix, which for a reactive metal can take up most or all of the contact, as that may be only 11 Å thick", "the search is short and can miss the lowest arrangement, and the barriers have no image lowering or band bending", "the k-mesh is shifted to leave out the zone's centre, so states at a band's very edge aren't sampled; a negative barrier means that the Fermi level lies in the band, and its size is rough", "VASP supplied the band edges' small steps from the k-mesh to the true extrema, and the spin–orbit shift", "the two mixed elements' chemical potentials differ as the energies of formation of InP and AlP do, or as nearly as the contact allows", "InAlP₂ is an ordered crystal, which stands for the alloy with equal parts"], "caution": "Some of these results are doubtful; see the notes after them.", "electron_barrier_eV": 0.93, "hole_barrier_eV": 1.3, "hse06_band_gap_eV": 2.23, "interface_energy_J_per_m2": -0.25, "interface_energy_with_no_reservoir_J_per_m2": 0.42, "values_are": "means over the cells", "cells_without_a_result": 0, "barrier_standard_error_eV": 0.11, "barrier_standard_error_is": "from the difference between a cell's two interfaces", "chemical_potentials_against_the_elements_eV": {"In": -0.36, "Al": -1.1, "P": -0.36, "Ti": -0.55, "C": -1.11}, "cells": [{"contact_face": "(0001)", "contact_strains_percent": [3.3, -3.6], "area_angstrom2": 96.6, "formula": "C36Al48In24P56Ti73", "electron_barrier_eV": 0.97, "hole_barrier_eV": 1.26, "interface_energy_J_per_m2": -0.3, "rough_electron_barriers_at_the_semiconductors_upper_and_lower_faces_from_the_field_in_its_middle_eV": [1.06, 0.88], "k_mesh": [4, 4, 1], "largest_force_eV_per_angstrom": 0.086, "relaxation_settled": true, "thickest_mixed_layer_angstrom": 0.6, "contact_atoms": 133, "contact_atoms_over_3.6_angstrom_from_the_semiconductors": 86, "structure_from_the_learned_potential": {"lattice_angstrom": [[4.012, 8.024, 0.0], [-8.024, 8.024, 0.0], [0.553, -0.942, 42.752]], "species": ["Ti", "Ti", "Ti", "Ti", "Ti", "Ti", "Ti", "Ti", "Ti", "Ti", "Ti", "Ti", "C", "C", "C", "C", "C", "C", "C", "C", "C", "C", "C", "C", "Ti", "Ti", "Ti", "Ti", "Ti", "Ti", "Ti", "Ti", "Ti", "Ti", "Ti", "Ti", "P", "P", "P", "P", "P", "P", "P", "In", "In", "In", "In", "In", "In", "P", "P", "P", "P", "P", "P", "Al", "Al", "Al", "Al", "Al", "Al", "P", "P", "P", "P", "P", "P", "In", "In", "In", "In", "In", "In", "P", "P", "P", "P", "P", "P", "Al", "Al", "Al", "Al", "Al", "Al", "P", "P", "P", "P", "P", "P", "In", "In", "In", "In", "In", "In", "P", "P", "P", "P", "P", "P", "Al", "Al", "Al", "Al", "Al", "Al", "P", "P", "P", "P", "P", "P", "In", "In", "In", "In", "In", "In", "P", "P", "P", "P", "P", "P", "Al", "Al", "Al", "Al", "Al", "Al", "Ti", "P", "P", "P", "P", "P", "P", "P", "Ti", "Ti", "Ti", "Ti", "Ti", "Ti", "Ti", "Ti", "Ti", "Ti", "Ti", "Ti", "C", "C", "C", "C", "C", "C", "C", "C", "C", "C", "C", "C", "Ti", "Ti", "Ti", "Ti", "Ti", "Ti", "Ti", "Ti", "Ti", "Ti", "Ti", "Ti", "Al", "Al", "Al", "Al", "Al", "Al", "Al", "Al", "Al", "Al", "Al", "Al", "Ti", "Ti", "Ti", "Ti", "Ti", "Ti", "Ti", "Ti", "Ti", "Ti", "Ti", "Ti", "C", "C", "C", "C", "C", "C", "C", "C", "C", "C", "C", "C", "Ti", "Ti", "Ti", "Ti", "Ti", "Ti", "Ti", "Ti", "Ti", "Ti", "Ti", "Ti", "Al", "Al", "Al", "Al", "Al", "Al", "Al", "Al", "Al", "Al", "Al", "Al"], "cartesian_positions_angstrom": [[-3.777, 7.619, -15.672], [-6.805, 7.615, -15.664], [-5.449, 10.333, -15.669], [-2.445, 10.312, -15.657], [-0.45, 2.272, -15.652], [-1.104, 12.98, -15.656], [0.563, 10.267, -15.646], [-2.115, 4.961, -15.645], [-4.119, 13.001, -15.614], [-0.776, 7.611, -15.608], [0.88, 4.987, -15.608], [2.23, 7.605, -15.599], [-6.902, 9.419, -14.536], [-3.908, 9.458, -14.533], [-2.564, 12.09, -14.517], [-5.24, 6.717, -14.523], [-5.587, 12.103, -14.506], [-3.574, 4.043, -14.516], [-0.912, 9.394, -14.484], [2.126, 9.367, -14.476], [-0.575, 4.071, -14.475], [-2.258, 6.716, -14.452], [-4.228, 14.745, -14.424], [0.758, 6.72, -14.391], [-5.327, 8.495, -13.462], [-2.034, 3.147, -13.419], [0.992, 3.166, -13.404], [-1.016, 11.184, -13.389], [-2.421, 8.492, -13.362], [-0.275, 0.449, -13.327], [-2.648, 13.869, -13.309], [0.651, 8.469, -13.279], [-3.713, 5.808, -13.306], [-4.028, 11.264, -13.284], [2.318, 5.849, -13.26], [-0.765, 5.84, -13.266], [-4.061, 7.655, -11.518], [-2.245, 12.046, -11.451], [-2.194, 4.405, -11.435], [-5.832, 11.969, -11.423], [-1.029, 7.996, -11.416], [2.312, 7.972, -11.4], [-6.444, 7.943, -11.348], [-2.043, 2.13, -10.006], [-1.996, 9.964, -9.965], [2.054, 5.982, -9.824], [-6.097, 10.024, -9.796], [-2.047, 13.957, -9.756], [-1.959, 6.242, -9.739], [-3.998, 9.982, -8.359], [0.009, 10.08, -8.368], [-0.104, 2.064, -8.315], [-4.014, 6.028, -8.254], [0.07, 6.016, -8.25], [-4.032, 14.012, -8.211], [0.029, 8.067, -7.023], [-0.03, 0.028, -7.004], [-4.002, 11.982, -6.99], [0.018, 12.034, -6.99], [-4.025, 8.034, -6.976], [0.004, 4.024, -6.965], [-1.993, 12.022, -5.705], [-6.041, 8.038, -5.708], [2.02, 3.992, -5.695], [2.001, 8.036, -5.693], [-2.001, 4.013, -5.689], [-1.989, 8.03, -5.721], [-2.006, 10.03, -4.14], [-6.018, 6.018, -4.14], [-6.018, 10.03, -4.14], [2.006, 6.018, -4.14], [2.006, 10.03, -4.14], [-2.006, 6.018, -4.14], [0.0, 10.03, -2.588], [-4.012, 6.018, -2.588], [-4.012, 10.03, -2.588], [-4.012, 14.041, -2.588], [0.0, 2.006, -2.588], [0.0, 6.018, -2.588], [0.0, 12.035, -1.294], [-4.012, 8.024, -1.294], [-4.012, 12.035, -1.294], [0.0, 0.0, -1.294], [0.0, 4.012, -1.294], [0.0, 8.024, -1.294], [-2.006, 12.035, 0.0], [-6.018, 8.024, 0.0], [2.006, 4.012, 0.0], [2.006, 8.024, 0.0], [-2.006, 4.012, 0.0], [-2.006, 8.024, 0.0], [-2.006, 10.03, 1.552], [-6.018, 6.018, 1.552], [-6.018, 10.03, 1.552], [2.006, 6.018, 1.552], [2.006, 10.03, 1.552], [-2.006, 6.018, 1.552], [0.0, 10.03, 3.104], [-4.012, 6.018, 3.104], [-4.012, 10.03, 3.104], [-4.012, 14.041, 3.104], [0.0, 2.006, 3.104], [0.0, 6.018, 3.104], [0.0, 12.035, 4.398], [-4.012, 8.024, 4.398], [-4.012, 12.035, 4.398], [0.0, 0.0, 4.398], [0.0, 4.012, 4.398], [0.0, 8.024, 4.398], [-1.998, 12.075, 5.704], [-6.02, 8.076, 5.615], [2.011, 4.044, 5.684], [2.019, 7.996, 5.731], [-2.023, 3.946, 5.723], [-2.011, 7.952, 5.726], [-2.104, 14.159, 7.181], [-1.926, 10.025, 7.187], [-6.001, 10.043, 7.185], [1.99, 5.993, 7.321], [-2.105, 5.909, 7.321], [-1.892, 1.961, 7.33], [-3.958, 10.211, 8.679], [-4.195, 6.3, 8.776], [0.034, 9.782, 8.754], [-0.066, 5.672, 8.83], [-3.991, 14.236, 8.853], [0.164, 1.996, 8.876], [-0.208, 7.713, 9.897], [-3.808, 12.165, 9.955], [-3.955, 8.303, 10.011], [3.84, 8.17, 10.367], [0.282, 3.886, 10.414], [-4.943, 5.65, 10.943], [0.382, 10.548, 11.059], [-2.015, 8.001, 11.392], [-1.974, 11.531, 11.374], [-5.941, 8.04, 11.404], [1.491, 7.843, 11.485], [-5.511, 12.506, 11.471], [-2.851, 4.815, 11.566], [-1.184, 2.278, 11.6], [-0.242, 6.791, 13.292], [2.731, 6.645, 13.316], [-3.194, 6.651, 13.308], [-3.61, 12.044, 13.342], [0.139, 1.304, 13.422], [-1.854, 9.473, 13.348], [-1.566, 3.981, 13.433], [-4.935, 9.351, 13.402], [-6.215, 6.685, 13.46], [-0.526, 12.074, 13.421], [1.397, 3.97, 13.475], [1.19, 9.392, 13.458], [-3.706, 13.797, 14.497], [-3.341, 8.493, 14.473], [1.298, 5.798, 14.482], [-1.672, 5.829, 14.507], [-0.346, 8.49, 14.506], [-5.037, 11.139, 14.544], [-4.668, 5.812, 14.557], [2.701, 8.437, 14.558], [-2.018, 11.179, 14.576], [-6.328, 8.448, 14.603], [-0.016, 3.076, 14.624], [-2.999, 3.137, 14.609], [-1.803, 7.597, 15.654], [-3.807, 15.556, 15.694], [1.199, 7.559, 15.67], [-3.475, 10.253, 15.674], [-0.142, 4.928, 15.687], [-5.158, 12.928, 15.686], [-2.143, 12.93, 15.696], [-4.762, 7.574, 15.699], [-3.124, 4.926, 15.707], [-6.467, 10.23, 15.734], [-0.463, 10.254, 15.706], [-1.464, 2.202, 15.756], [-1.937, 9.344, 17.968], [-0.265, 6.684, 17.964], [1.405, 4.014, 17.978], [-4.918, 9.341, 17.981], [-3.252, 6.689, 17.974], [-1.594, 4.02, 17.983], [0.087, 1.296, 17.987], [-6.267, 6.673, 17.977], [-0.594, 12.038, 17.977], [1.071, 9.326, 17.983], [2.742, 6.667, 17.967], [-3.61, 12.026, 17.967], [-1.798, 7.572, 20.26], [-0.128, 4.898, 20.258], [-6.478, 10.244, 20.256], [-4.806, 7.57, 20.26], [-3.136, 4.898, 20.258], [-1.464, 2.22, 20.254], [-3.805, 15.591, 20.259], [-2.135, 12.92, 20.256], [-0.463, 10.245, 20.256], [1.209, 7.568, 20.259], [-5.144, 12.92, 20.256], [-3.47, 10.245, 20.259], [-3.348, 8.467, 21.407], [-1.676, 5.792, 21.405], [-0.005, 3.117, 21.402], [-6.357, 8.466, 21.406], [-4.686, 5.792, 21.405], [0.998, 11.14, 21.402], [2.669, 8.465, 21.405], [-3.684, 13.815, 21.404], [-2.011, 11.141, 21.403], [-0.339, 8.466, 21.405], [1.332, 5.792, 21.404], [-5.021, 11.142, 21.403], [-1.888, 9.364, 22.557], [-0.216, 6.687, 22.556], [1.453, 4.016, 22.554], [-4.899, 9.366, 22.557], [-3.225, 6.689, 22.557], [-1.554, 4.013, 22.554], [0.116, 1.34, 22.556], [-6.237, 6.689, 22.557], [-0.552, 12.038, 22.553], [1.12, 9.361, 22.556], [2.791, 6.687, 22.556], [-3.563, 12.04, 22.552], [-1.745, 7.58, 24.838], [-0.09, 4.92, 24.846], [-6.457, 10.288, 24.836], [-4.77, 7.59, 24.828], [-3.095, 4.913, 24.831], [-1.431, 2.24, 24.835], [-3.782, 15.604, 24.843], [-2.106, 12.938, 24.833], [-0.419, 10.264, 24.83], [1.251, 7.565, 24.851], [-5.113, 12.946, 24.85], [-3.436, 10.29, 24.832]]}, "structure_relaxed_in_r2scan": {"lattice_angstrom": [[4.012, 8.024, 0.0], [-8.024, 8.024, 0.0], [0.537, -0.965, 42.664]], "species": ["Ti", "Ti", "Ti", "Ti", "Ti", "Ti", "Ti", "Ti", "Ti", "Ti", "Ti", "Ti", "C", "C", "C", "C", "C", "C", "C", "C", "C", "C", "C", "C", "Ti", "Ti", "Ti", "Ti", "Ti", "Ti", "Ti", "Ti", "Ti", "Ti", "Ti", "Ti", "P", "P", "P", "P", "P", "P", "P", "In", "In", "In", "In", "In", "In", "P", "P", "P", "P", "P", "P", "Al", "Al", "Al", "Al", "Al", "Al", "P", "P", "P", "P", "P", "P", "In", "In", "In", "In", "In", "In", "P", "P", "P", "P", "P", "P", "Al", "Al", "Al", "Al", "Al", "Al", "P", "P", "P", "P", "P", "P", "In", "In", "In", "In", "In", "In", "P", "P", "P", "P", "P", "P", "Al", "Al", "Al", "Al", "Al", "Al", "P", "P", "P", "P", "P", "P", "In", "In", "In", "In", "In", "In", "P", "P", "P", "P", "P", "P", "Al", "Al", "Al", "Al", "Al", "Al", "Ti", "P", "P", "P", "P", "P", "P", "P", "Ti", "Ti", "Ti", "Ti", "Ti", "Ti", "Ti", "Ti", "Ti", "Ti", "Ti", "Ti", "C", "C", "C", "C", "C", "C", "C", "C", "C", "C", "C", "C", "Ti", "Ti", "Ti", "Ti", "Ti", "Ti", "Ti", "Ti", "Ti", "Ti", "Ti", "Ti", "Al", "Al", "Al", "Al", "Al", "Al", "Al", "Al", "Al", "Al", "Al", "Al", "Ti", "Ti", "Ti", "Ti", "Ti", "Ti", "Ti", "Ti", "Ti", "Ti", "Ti", "Ti", "C", "C", "C", "C", "C", "C", "C", "C", "C", "C", "C", "C", "Ti", "Ti", "Ti", "Ti", "Ti", "Ti", "Ti", "Ti", "Ti", "Ti", "Ti", "Ti", "Al", "Al", "Al", "Al", "Al", "Al", "Al", "Al", "Al", "Al", "Al", "Al"], "cartesian_positions_angstrom": [[-3.768, 7.648, -15.621], [-6.811, 7.648, -15.612], [-5.443, 10.352, -15.626], [-2.429, 10.337, -15.595], [-0.448, 2.3, -15.594], [-1.092, 13.006, -15.593], [0.584, 10.287, -15.574], [-2.099, 4.985, -15.586], [-4.107, 13.015, -15.576], [-0.757, 7.645, -15.545], [0.895, 4.996, -15.556], [2.232, 7.641, -15.549], [-6.901, 9.434, -14.478], [-3.898, 9.472, -14.48], [-2.55, 12.11, -14.464], [-5.25, 6.756, -14.46], [-5.572, 12.102, -14.471], [-3.553, 4.07, -14.458], [-0.883, 9.419, -14.411], [2.136, 9.398, -14.408], [-0.559, 4.095, -14.41], [-2.24, 6.759, -14.408], [-4.227, 14.784, -14.39], [0.781, 6.752, -14.34], [-5.33, 8.536, -13.414], [-2.003, 3.178, -13.31], [0.995, 3.167, -13.353], [-0.978, 11.199, -13.328], [-2.392, 8.538, -13.308], [-0.302, 0.505, -13.253], [-2.664, 13.883, -13.266], [0.698, 8.504, -13.196], [-3.686, 5.86, -13.273], [-4.016, 11.266, -13.258], [2.338, 5.853, -13.237], [-0.754, 5.875, -13.224], [-4.06, 7.789, -11.467], [-2.242, 12.07, -11.434], [-2.309, 4.676, -11.515], [-5.805, 11.955, -11.408], [-0.992, 8.022, -11.36], [2.378, 7.622, -11.428], [-6.452, 7.923, -11.322], [-2.146, 2.074, -10.441], [-1.996, 9.979, -9.919], [2.071, 5.852, -9.706], [-6.177, 10.014, -9.762], [-2.026, 13.953, -9.733], [-1.931, 6.258, -9.66], [-4.039, 9.979, -8.357], [0.09, 10.06, -8.436], [-0.26, 2.031, -8.42], [-4.007, 6.032, -8.224], [0.071, 5.991, -8.185], [-3.988, 14.001, -8.158], [0.038, 8.09, -7.031], [-0.049, 0.064, -7.025], [-4.002, 11.959, -6.961], [0.035, 11.992, -7.019], [-4.04, 8.038, -6.958], [-0.031, 3.942, -6.989], [-1.977, 12.014, -5.703], [-6.062, 8.043, -5.704], [1.995, 3.983, -5.701], [1.999, 8.036, -5.686], [-2.011, 4.008, -5.678], [-1.988, 8.032, -5.721], [-2.006, 10.03, -4.14], [-6.018, 6.018, -4.14], [-6.018, 10.03, -4.14], [2.006, 6.018, -4.14], [2.006, 10.03, -4.14], [-2.006, 6.018, -4.14], [0.0, 10.03, -2.588], [-4.012, 6.018, -2.588], [-4.012, 10.03, -2.588], [-4.012, 14.041, -2.588], [0.0, 2.006, -2.588], [0.0, 6.018, -2.588], [0.0, 12.035, -1.294], [-4.012, 8.024, -1.294], [-4.012, 12.035, -1.294], [0.0, 0.0, -1.294], [0.0, 4.012, -1.294], [0.0, 8.024, -1.294], [-2.006, 12.035, 0.0], [-6.018, 8.024, 0.0], [2.006, 4.012, 0.0], [2.006, 8.024, 0.0], [-2.006, 4.012, 0.0], [-2.006, 8.024, 0.0], [-2.006, 10.03, 1.552], [-6.018, 6.018, 1.552], [-6.018, 10.03, 1.552], [2.006, 6.018, 1.552], [2.006, 10.03, 1.552], [-2.006, 6.018, 1.552], [0.0, 10.03, 3.104], [-4.012, 6.018, 3.104], [-4.012, 10.03, 3.104], [-4.012, 14.041, 3.104], [0.0, 2.006, 3.104], [0.0, 6.018, 3.104], [0.0, 12.035, 4.398], [-4.012, 8.024, 4.398], [-4.012, 12.035, 4.398], [0.0, 0.0, 4.398], [0.0, 4.012, 4.398], [0.0, 8.024, 4.398], [-1.999, 12.084, 5.703], [-6.021, 8.097, 5.626], [2.01, 4.039, 5.683], [2.02, 8.005, 5.732], [-2.024, 3.953, 5.72], [-2.012, 7.941, 5.73], [-2.109, 14.173, 7.183], [-1.94, 10.022, 7.176], [-6.043, 10.057, 7.22], [1.972, 5.99, 7.311], [-2.094, 5.9, 7.342], [-1.882, 1.97, 7.341], [-3.964, 10.207, 8.676], [-4.204, 6.287, 8.798], [0.023, 9.801, 8.753], [-0.056, 5.687, 8.853], [-4.006, 14.226, 8.848], [0.133, 2.058, 8.932], [-0.203, 7.739, 9.905], [-3.773, 12.152, 9.954], [-3.974, 8.303, 10.011], [3.845, 8.15, 10.359], [0.246, 3.979, 10.581], [-4.987, 5.612, 10.963], [0.435, 10.708, 11.01], [-2.036, 7.966, 11.388], [-1.974, 11.425, 11.388], [-5.955, 8.11, 11.41], [1.497, 7.749, 11.499], [-5.431, 12.507, 11.494], [-2.816, 4.912, 11.542], [-1.251, 2.16, 11.596], [-0.241, 6.745, 13.274], [2.758, 6.637, 13.323], [-3.204, 6.678, 13.31], [-3.594, 12.049, 13.322], [0.14, 1.304, 13.398], [-1.847, 9.466, 13.31], [-1.551, 3.96, 13.367], [-4.946, 9.386, 13.371], [-6.206, 6.693, 13.423], [-0.515, 12.08, 13.389], [1.39, 3.985, 13.433], [1.157, 9.383, 13.434], [-3.688, 13.796, 14.478], [-3.342, 8.506, 14.439], [1.312, 5.797, 14.472], [-1.675, 5.819, 14.477], [-0.349, 8.474, 14.481], [-5.032, 11.152, 14.529], [-4.666, 5.813, 14.547], [2.691, 8.444, 14.538], [-2.002, 11.183, 14.549], [-6.322, 8.452, 14.57], [-0.019, 3.078, 14.582], [-2.99, 3.136, 14.597], [-1.802, 7.6, 15.627], [-3.805, 15.564, 15.667], [1.2, 7.56, 15.658], [-3.462, 10.263, 15.64], [-0.151, 4.923, 15.652], [-5.146, 12.924, 15.664], [-2.135, 12.933, 15.671], [-4.758, 7.585, 15.674], [-3.115, 4.93, 15.679], [-6.466, 10.233, 15.697], [-0.464, 10.256, 15.689], [-1.452, 2.205, 15.726], [-1.974, 9.328, 17.938], [-0.314, 6.665, 17.93], [1.362, 3.982, 17.94], [-4.956, 9.329, 17.95], [-3.289, 6.67, 17.948], [-1.637, 3.983, 17.952], [0.056, 1.274, 17.959], [-6.305, 6.653, 17.944], [-0.637, 12.014, 17.949], [1.035, 9.307, 17.955], [2.695, 6.655, 17.939], [-3.635, 12.001, 17.937], [-1.799, 7.576, 20.231], [-0.13, 4.899, 20.23], [-6.478, 10.245, 20.228], [-4.807, 7.572, 20.23], [-3.137, 4.9, 20.23], [-1.463, 2.221, 20.224], [-3.806, 15.592, 20.23], [-2.134, 12.922, 20.229], [-0.461, 10.247, 20.226], [1.207, 7.571, 20.227], [-5.144, 12.92, 20.227], [-3.47, 10.248, 20.232], [-3.352, 8.469, 21.381], [-1.68, 5.795, 21.379], [-0.008, 3.119, 21.374], [-6.361, 8.468, 21.377], [-4.689, 5.795, 21.38], [0.996, 11.143, 21.374], [2.666, 8.467, 21.374], [-3.687, 13.816, 21.376], [-2.013, 11.144, 21.378], [-0.342, 8.47, 21.379], [1.328, 5.794, 21.375], [-5.024, 11.144, 21.377], [-1.894, 9.367, 22.526], [-0.222, 6.69, 22.525], [1.448, 4.016, 22.524], [-4.906, 9.366, 22.527], [-3.231, 6.69, 22.529], [-1.559, 4.014, 22.526], [0.11, 1.342, 22.525], [-6.243, 6.691, 22.529], [-0.556, 12.038, 22.524], [1.117, 9.363, 22.524], [2.784, 6.69, 22.524], [-3.567, 12.04, 22.525], [-1.703, 7.608, 24.811], [-0.046, 4.938, 24.817], [-6.424, 10.299, 24.804], [-4.75, 7.617, 24.797], [-3.056, 4.93, 24.801], [-1.395, 2.252, 24.808], [-3.758, 15.638, 24.809], [-2.057, 12.952, 24.802], [-0.376, 10.279, 24.804], [1.298, 7.589, 24.817], [-5.07, 12.97, 24.818], [-3.394, 10.293, 24.801]]}}, {"contact_face": "(0001)", "contact_strains_percent": [-1.7, -5.4], "area_angstrom2": 112.7, "formula": "C45Al58In28P65Ti91", "electron_barrier_eV": 0.89, "hole_barrier_eV": 1.35, "interface_energy_J_per_m2": -0.2, "rough_electron_barriers_at_the_semiconductors_upper_and_lower_faces_from_the_field_in_its_middle_eV": [1.08, 0.69], "k_mesh": [4, 2, 1], "largest_force_eV_per_angstrom": 0.091, "relaxation_settled": true, "thickest_mixed_layer_angstrom": 0.8, "contact_atoms": 166, "contact_atoms_over_3.6_angstrom_from_the_semiconductors": 111, "structure_from_the_learned_potential": {"lattice_angstrom": [[4.012, 8.024, 0.0], [-12.035, 4.012, 0.0], [6.467, -0.876, 43.055]], "species": ["Ti", "Ti", "Ti", "Ti", "Ti", "Ti", "Ti", "Ti", "Ti", "Ti", "Ti", "Ti", "Ti", "Ti", "Ti", "C", "C", "C", "C", "C", "C", "C", "C", "C", "C", "C", "C", "C", "C", "C", "Ti", "Ti", "Ti", "Ti", "Ti", "Ti", "Ti", "Ti", "Ti", "Ti", "Ti", "Ti", "Ti", "Ti", "Ti", "P", "P", "P", "P", "P", "P", "P", "P", "In", "In", "In", "In", "In", "In", "In", "P", "P", "P", "P", "P", "P", "P", "Al", "Al", "Al", "Al", "Al", "Al", "Al", "P", "P", "P", "P", "P", "P", "P", "In", "In", "In", "In", "In", "In", "In", "P", "P", "P", "P", "P", "P", "P", "Al", "Al", "Al", "Al", "Al", "Al", "Al", "P", "P", "P", "P", "P", "P", "P", "In", "In", "In", "In", "In", "In", "In", "P", "P", "P", "P", "P", "P", "P", "Al", "Al", "Al", "Al", "Al", "Al", "Al", "P", "P", "P", "P", "P", "P", "P", "In", "In", "In", "In", "In", "In", "In", "P", "P", "P", "P", "P", "P", "P", "Al", "Al", "Al", "Al", "Al", "Al", "Ti", "Al", "P", "P", "P", "P", "P", "P", "P", "P", "Ti", "Ti", "Ti", "Ti", "Ti", "Ti", "Ti", "Ti", "Ti", "Ti", "Ti", "Ti", "Ti", "Ti", "Ti", "C", "C", "C", "C", "C", "C", "C", "C", "C", "C", "C", "C", "C", "C", "C", "Ti", "Ti", "Ti", "Ti", "Ti", "Ti", "Ti", "Ti", "Ti", "Ti", "Ti", "Ti", "Ti", "Ti", "Ti", "Al", "Al", "Al", "Al", "Al", "Al", "Al", "Al", "Al", "Al", "Al", "Al", "Al", "Al", "Al", "Ti", "Ti", "Ti", "Ti", "Ti", "Ti", "Ti", "Ti", "Ti", "Ti", "Ti", "Ti", "Ti", "Ti", "Ti", "C", "C", "C", "C", "C", "C", "C", "C", "C", "C", "C", "C", "C", "C", "C", "Ti", "Ti", "Ti", "Ti", "Ti", "Ti", "Ti", "Ti", "Ti", "Ti", "Ti", "Ti", "Ti", "Ti", "Ti", "Al", "Al", "Al", "Al", "Al", "Al", "Al", "Al", "Al", "Al", "Al", "Al", "Al", "Al", "Al"], "cartesian_positions_angstrom": [[-8.988, 8.739, -15.769], [-10.332, 6.021, -15.768], [0.094, 4.471, -15.77], [-1.241, 1.783, -15.762], [1.443, 7.132, -15.767], [-4.177, 1.563, -15.756], [-1.476, 6.867, -15.752], [-3.108, 9.3, -15.74], [-7.368, 6.325, -15.731], [-6.045, 9.007, -15.713], [-7.65, 11.392, -15.716], [-2.84, 4.236, -15.718], [-4.432, 6.606, -15.708], [-8.717, 3.647, -15.7], [-5.768, 3.971, -15.706], [-8.918, 7.013, -14.625], [0.181, 2.717, -14.625], [-2.99, 7.58, -14.596], [-2.751, 2.546, -14.578], [2.85, 8.097, -14.582], [-0.06, 7.86, -14.586], [1.515, 5.45, -14.58], [-5.964, 7.324, -14.552], [-5.696, 2.287, -14.555], [-10.256, 4.344, -14.537], [-7.587, 9.699, -14.527], [-1.398, 5.193, -14.525], [-4.625, 9.969, -14.504], [-7.305, 4.657, -14.503], [-4.353, 4.944, -14.469], [1.571, 3.719, -13.528], [-1.586, 8.589, -13.489], [1.331, 8.864, -13.468], [-1.274, 3.489, -13.409], [-7.558, 8.001, -13.376], [2.914, 6.394, -13.37], [-7.208, 2.975, -13.371], [-6.159, 10.65, -13.345], [-4.493, 8.258, -13.345], [-8.867, 5.352, -13.343], [0.027, 6.177, -13.336], [-2.892, 5.917, -13.313], [-4.26, 3.274, -13.31], [0.236, 1.009, -13.306], [-5.903, 5.674, -13.305], [0.27, 4.336, -11.529], [-6.062, 3.967, -11.441], [-2.721, 3.933, -11.443], [2.223, 7.953, -11.432], [-10.121, 4.201, -11.43], [-6.043, 8.127, -11.422], [-2.459, 7.834, -11.417], [-9.379, 8.094, -11.383], [-2.035, 9.928, -9.906], [-1.997, 2.0, -9.905], [-5.978, 6.055, -9.874], [-6.038, 10.144, -9.846], [-2.094, 5.87, -9.835], [-9.899, 6.101, -9.772], [2.059, 6.038, -9.765], [0.019, 2.058, -8.349], [-4.028, 1.946, -8.351], [-4.012, 10.044, -8.319], [-0.033, 6.034, -8.328], [-7.925, 6.018, -8.238], [-4.048, 5.997, -8.244], [-7.98, 10.08, -8.225], [-4.031, 3.968, -7.01], [-0.006, 4.035, -7.007], [-4.021, 8.032, -7.0], [-0.021, 8.015, -6.993], [0.012, 0.064, -6.984], [-7.994, 4.002, -6.978], [-7.995, 8.046, -6.965], [-10.013, 4.022, -5.702], [2.006, 4.014, -5.713], [-6.004, 3.995, -5.686], [-6.002, 8.029, -5.683], [2.001, 8.03, -5.712], [-2.014, 4.004, -5.718], [-2.018, 8.024, -5.702], [-6.018, 10.03, -4.14], [-10.03, 6.018, -4.14], [-2.006, 10.03, -4.14], [-6.018, 6.018, -4.14], [2.006, 6.018, -4.14], [-2.006, 2.006, -4.14], [-2.006, 6.018, -4.14], [-4.012, 10.03, -2.588], [-8.024, 6.018, -2.588], [-4.012, 2.006, -2.588], [-4.012, 6.018, -2.588], [-8.024, 10.03, -2.588], [0.0, 2.006, -2.588], [0.0, 6.018, -2.588], [-8.024, 4.012, -1.294], [-8.024, 8.024, -1.294], [-4.012, 4.012, -1.294], [-4.012, 8.024, -1.294], [0.0, 0.0, -1.294], [0.0, 4.012, -1.294], [0.0, 8.024, -1.294], [-10.03, 4.012, 0.0], [2.006, 4.012, 0.0], [-6.018, 4.012, 0.0], [-6.018, 8.024, 0.0], [2.006, 8.024, 0.0], [-2.006, 4.012, 0.0], [-2.006, 8.024, 0.0], [-6.018, 10.03, 1.552], [-10.03, 6.018, 1.552], [-2.006, 10.03, 1.552], [-6.018, 6.018, 1.552], [2.006, 6.018, 1.552], [-2.006, 2.006, 1.552], [-2.006, 6.018, 1.552], [-4.012, 10.03, 3.104], [-8.024, 6.018, 3.104], [-4.012, 2.006, 3.104], [-4.012, 6.018, 3.104], [-8.024, 10.03, 3.104], [0.0, 2.006, 3.104], [0.0, 6.018, 3.104], [-8.024, 4.012, 4.398], [-8.024, 8.024, 4.398], [-4.012, 4.012, 4.398], [-4.012, 8.024, 4.398], [0.0, 0.0, 4.398], [0.0, 4.012, 4.398], [0.0, 8.024, 4.398], [-10.04, 3.897, 5.695], [2.023, 3.965, 5.73], [-6.008, 4.035, 5.707], [-6.032, 8.024, 5.776], [2.019, 7.969, 5.67], [-2.019, 4.129, 5.64], [-2.005, 8.072, 5.664], [-2.028, 2.061, 7.018], [-10.07, 5.897, 7.218], [-2.102, 6.118, 7.246], [-2.006, 10.052, 7.254], [2.057, 5.98, 7.276], [-6.062, 6.0, 7.351], [-5.897, 10.001, 7.425], [-3.902, 2.075, 8.662], [-0.029, 6.121, 8.71], [-0.125, 2.167, 8.649], [-8.126, 5.462, 8.779], [-7.998, 10.129, 8.899], [-4.042, 6.161, 8.908], [-3.841, 9.81, 8.957], [-0.33, 0.194, 9.908], [-3.866, 4.071, 9.935], [0.112, 8.131, 9.948], [-0.131, 4.149, 9.989], [-7.854, 3.605, 10.5], [-3.902, 7.95, 10.607], [-9.061, 6.189, 10.817], [-7.876, 9.061, 11.053], [1.816, 4.27, 11.338], [-2.026, 4.19, 11.402], [1.914, 7.87, 11.449], [-5.606, 3.82, 11.437], [-6.886, 6.801, 11.462], [-1.57, 8.437, 11.471], [-5.484, 9.666, 11.521], [-10.951, 4.862, 11.584], [-3.898, 5.137, 13.216], [2.093, 5.802, 13.279], [-6.836, 4.982, 13.282], [-5.467, 7.652, 13.293], [0.748, 3.002, 13.292], [-0.942, 5.449, 13.31], [0.366, 8.143, 13.348], [-2.243, 2.707, 13.364], [-8.406, 7.413, 13.378], [-5.24, 2.434, 13.377], [-0.609, 0.404, 13.391], [-7.019, 10.086, 13.448], [-4.136, 10.292, 13.444], [-2.581, 7.85, 13.472], [-9.652, 4.681, 13.51], [-5.381, 5.904, 14.458], [-3.781, 3.47, 14.46], [-0.823, 3.746, 14.468], [0.5, 6.442, 14.472], [-2.454, 6.115, 14.487], [-9.938, 8.08, 14.546], [-6.966, 8.35, 14.56], [-6.699, 3.252, 14.55], [-8.583, 10.76, 14.577], [-2.178, 1.061, 14.574], [-4.073, 8.598, 14.602], [-8.28, 5.706, 14.606], [-11.222, 5.396, 14.631], [-1.13, 8.811, 14.634], [-5.609, 11.003, 14.652], [0.569, 4.754, 15.676], [-2.366, 4.448, 15.676], [-5.278, 4.222, 15.685], [-3.972, 6.846, 15.7], [-6.859, 6.646, 15.725], [-8.511, 9.053, 15.733], [1.9, 7.41, 15.73], [-0.754, 2.087, 15.731], [-1.028, 7.102, 15.728], [-3.701, 1.799, 15.734], [-9.825, 6.401, 15.768], [-2.633, 9.566, 15.778], [-8.189, 3.982, 15.784], [-5.567, 9.293, 15.792], [-7.159, 11.723, 15.794], [-4.147, 10.284, 18.058], [-6.798, 4.942, 18.038], [-9.753, 4.679, 18.057], [-0.69, 0.386, 18.041], [-5.477, 7.588, 18.044], [-8.414, 7.351, 18.043], [0.656, 3.071, 18.032], [-2.286, 2.789, 18.026], [-5.216, 2.531, 18.033], [-7.107, 10.008, 18.056], [1.983, 5.723, 18.028], [-0.954, 5.441, 18.021], [-3.882, 5.184, 18.015], [0.383, 8.124, 18.03], [-2.557, 7.845, 18.034], [-2.625, 9.558, 20.341], [-5.298, 4.212, 20.346], [-8.24, 3.95, 20.346], [-7.176, 11.706, 20.344], [-3.963, 6.881, 20.347], [-6.904, 6.621, 20.348], [-9.849, 6.359, 20.345], [-0.758, 2.075, 20.343], [-3.697, 1.803, 20.34], [-5.569, 9.294, 20.346], [-8.514, 9.03, 20.347], [0.579, 4.748, 20.346], [-2.361, 4.477, 20.344], [1.916, 7.421, 20.343], [-1.025, 7.148, 20.341], [-6.717, 3.232, 21.523], [-5.381, 5.906, 21.528], [-8.324, 5.644, 21.526], [-11.268, 5.376, 21.525], [-4.044, 8.58, 21.524], [-6.988, 8.317, 21.526], [-9.931, 8.051, 21.527], [-0.837, 3.768, 21.526], [-3.776, 3.497, 21.524], [-5.65, 10.992, 21.524], [-8.594, 10.726, 21.526], [0.5, 6.442, 21.526], [-2.44, 6.171, 21.527], [-2.174, 1.093, 21.523], [-1.102, 8.845, 21.521], [-4.125, 10.278, 22.705], [-6.801, 4.928, 22.71], [-9.745, 4.666, 22.71], [-0.651, 0.386, 22.712], [-5.463, 7.603, 22.709], [-8.407, 7.34, 22.71], [0.687, 3.06, 22.711], [-2.253, 2.786, 22.709], [-5.194, 2.517, 22.705], [-7.069, 10.014, 22.708], [2.024, 5.734, 22.71], [-0.916, 5.462, 22.711], [-3.858, 5.19, 22.712], [0.421, 8.138, 22.709], [-2.52, 7.868, 22.71], [-2.593, 9.568, 25.01], [-5.282, 4.2, 25.012], [-8.224, 3.956, 25.006], [-7.149, 11.717, 25.015], [-3.94, 6.885, 25.007], [-6.889, 6.633, 25.015], [-9.821, 6.382, 25.026], [-0.724, 2.092, 25.03], [-3.665, 1.809, 25.029], [-5.543, 9.302, 25.005], [-8.487, 9.041, 25.021], [0.618, 4.761, 25.025], [-2.326, 4.471, 25.02], [1.944, 7.43, 25.029], [-0.987, 7.158, 25.02]]}, "structure_relaxed_in_r2scan": {"lattice_angstrom": [[4.012, 8.024, 0.0], [-12.035, 4.012, 0.0], [6.474, -0.891, 43.014]], "species": ["Ti", "Ti", "Ti", "Ti", "Ti", "Ti", "Ti", "Ti", "Ti", "Ti", "Ti", "Ti", "Ti", "Ti", "Ti", "C", "C", "C", "C", "C", "C", "C", "C", "C", "C", "C", "C", "C", "C", "C", "Ti", "Ti", "Ti", "Ti", "Ti", "Ti", "Ti", "Ti", "Ti", "Ti", "Ti", "Ti", "Ti", "Ti", "Ti", "P", "P", "P", "P", "P", "P", "P", "P", "In", "In", "In", "In", "In", "In", "In", "P", "P", "P", "P", "P", "P", "P", "Al", "Al", "Al", "Al", "Al", "Al", "Al", "P", "P", "P", "P", "P", "P", "P", "In", "In", "In", "In", "In", "In", "In", "P", "P", "P", "P", "P", "P", "P", "Al", "Al", "Al", "Al", "Al", "Al", "Al", "P", "P", "P", "P", "P", "P", "P", "In", "In", "In", "In", "In", "In", "In", "P", "P", "P", "P", "P", "P", "P", "Al", "Al", "Al", "Al", "Al", "Al", "Al", "P", "P", "P", "P", "P", "P", "P", "In", "In", "In", "In", "In", "In", "In", "P", "P", "P", "P", "P", "P", "P", "Al", "Al", "Al", "Al", "Al", "Al", "Ti", "Al", "P", "P", "P", "P", "P", "P", "P", "P", "Ti", "Ti", "Ti", "Ti", "Ti", "Ti", "Ti", "Ti", "Ti", "Ti", "Ti", "Ti", "Ti", "Ti", "Ti", "C", "C", "C", "C", "C", "C", "C", "C", "C", "C", "C", "C", "C", "C", "C", "Ti", "Ti", "Ti", "Ti", "Ti", "Ti", "Ti", "Ti", "Ti", "Ti", "Ti", "Ti", "Ti", "Ti", "Ti", "Al", "Al", "Al", "Al", "Al", "Al", "Al", "Al", "Al", "Al", "Al", "Al", "Al", "Al", "Al", "Ti", "Ti", "Ti", "Ti", "Ti", "Ti", "Ti", "Ti", "Ti", "Ti", "Ti", "Ti", "Ti", "Ti", "Ti", "C", "C", "C", "C", "C", "C", "C", "C", "C", "C", "C", "C", "C", "C", "C", "Ti", "Ti", "Ti", "Ti", "Ti", "Ti", "Ti", "Ti", "Ti", "Ti", "Ti", "Ti", "Ti", "Ti", "Ti", "Al", "Al", "Al", "Al", "Al", "Al", "Al", "Al", "Al", "Al", "Al", "Al", "Al", "Al", "Al"], "cartesian_positions_angstrom": [[-9.002, 8.751, -15.734], [-10.341, 6.03, -15.756], [0.088, 4.483, -15.733], [-1.253, 1.791, -15.741], [1.432, 7.144, -15.732], [-4.184, 1.565, -15.738], [-1.479, 6.881, -15.712], [-3.118, 9.302, -15.723], [-7.384, 6.33, -15.724], [-6.055, 9.019, -15.696], [-7.657, 11.404, -15.71], [-2.847, 4.236, -15.689], [-4.438, 6.614, -15.694], [-8.716, 3.656, -15.697], [-5.769, 3.972, -15.696], [-8.928, 7.024, -14.592], [0.166, 2.734, -14.597], [-2.994, 7.601, -14.565], [-2.765, 2.546, -14.546], [2.848, 8.118, -14.552], [-0.069, 7.887, -14.536], [1.51, 5.457, -14.521], [-5.97, 7.334, -14.54], [-5.707, 2.29, -14.541], [-10.256, 4.358, -14.536], [-7.588, 9.709, -14.498], [-1.408, 5.195, -14.478], [-4.633, 9.981, -14.478], [-7.311, 4.66, -14.492], [-4.364, 4.944, -14.446], [1.559, 3.702, -13.478], [-1.576, 8.628, -13.41], [1.318, 8.881, -13.405], [-1.306, 3.468, -13.362], [-7.557, 8.003, -13.368], [2.922, 6.416, -13.349], [-7.202, 2.97, -13.347], [-6.159, 10.669, -13.333], [-4.509, 8.269, -13.33], [-8.861, 5.367, -13.327], [0.022, 6.195, -13.307], [-2.91, 5.927, -13.303], [-4.278, 3.257, -13.282], [0.25, 1.053, -13.322], [-5.91, 5.682, -13.307], [0.255, 4.344, -11.51], [-6.106, 4.005, -11.427], [-2.77, 3.998, -11.426], [2.094, 7.826, -11.417], [-10.159, 4.192, -11.438], [-6.076, 8.109, -11.426], [-2.519, 7.73, -11.426], [-9.364, 8.096, -11.359], [-1.96, 9.874, -10.027], [-2.006, 1.979, -10.013], [-5.973, 6.049, -9.873], [-5.992, 10.133, -9.872], [-2.066, 5.856, -9.788], [-9.903, 6.088, -9.781], [2.057, 5.987, -9.699], [-0.005, 2.052, -8.391], [-4.004, 1.949, -8.388], [-3.948, 10.02, -8.37], [-0.029, 6.02, -8.271], [-7.93, 6.015, -8.239], [-4.048, 5.996, -8.229], [-7.942, 10.059, -8.227], [-4.037, 3.952, -7.019], [-0.017, 4.007, -6.997], [-4.008, 8.039, -7.005], [-0.009, 8.033, -6.992], [0.019, 0.058, -7.003], [-7.987, 3.976, -7.004], [-7.99, 8.034, -6.957], [-10.007, 4.021, -5.712], [2.003, 4.01, -5.709], [-6.01, 3.993, -5.687], [-5.993, 8.03, -5.68], [2.015, 8.033, -5.712], [-2.025, 3.999, -5.71], [-2.009, 8.029, -5.697], [-6.018, 10.03, -4.14], [-10.03, 6.018, -4.14], [-2.006, 10.03, -4.14], [-6.018, 6.018, -4.14], [2.006, 6.018, -4.14], [-2.006, 2.006, -4.14], [-2.006, 6.018, -4.14], [-4.012, 10.03, -2.588], [-8.024, 6.018, -2.588], [-4.012, 2.006, -2.588], [-4.012, 6.018, -2.588], [-8.024, 10.03, -2.588], [0.0, 2.006, -2.588], [0.0, 6.018, -2.588], [-8.024, 4.012, -1.294], [-8.024, 8.024, -1.294], [-4.012, 4.012, -1.294], [-4.012, 8.024, -1.294], [0.0, 0.0, -1.294], [0.0, 4.012, -1.294], [0.0, 8.024, -1.294], [-10.03, 4.012, 0.0], [2.006, 4.012, 0.0], [-6.018, 4.012, 0.0], [-6.018, 8.024, 0.0], [2.006, 8.024, 0.0], [-2.006, 4.012, 0.0], [-2.006, 8.024, 0.0], [-6.018, 10.03, 1.552], [-10.03, 6.018, 1.552], [-2.006, 10.03, 1.552], [-6.018, 6.018, 1.552], [2.006, 6.018, 1.552], [-2.006, 2.006, 1.552], [-2.006, 6.018, 1.552], [-4.012, 10.03, 3.104], [-8.024, 6.018, 3.104], [-4.012, 2.006, 3.104], [-4.012, 6.018, 3.104], [-8.024, 10.03, 3.104], [0.0, 2.006, 3.104], [0.0, 6.018, 3.104], [-8.024, 4.012, 4.398], [-8.024, 8.024, 4.398], [-4.012, 4.012, 4.398], [-4.012, 8.024, 4.398], [0.0, 0.0, 4.398], [0.0, 4.012, 4.398], [0.0, 8.024, 4.398], [-10.04, 3.914, 5.704], [2.015, 3.989, 5.72], [-6.011, 4.04, 5.704], [-6.031, 8.04, 5.768], [2.017, 7.983, 5.67], [-2.017, 4.143, 5.635], [-2.008, 8.094, 5.665], [-2.022, 2.078, 7.018], [-10.061, 5.933, 7.22], [-2.107, 6.135, 7.236], [-2.038, 10.067, 7.277], [2.053, 5.995, 7.284], [-6.05, 6.013, 7.332], [-5.888, 10.012, 7.437], [-3.905, 2.092, 8.651], [-0.044, 6.158, 8.707], [-0.131, 2.194, 8.654], [-8.116, 5.56, 8.772], [-8.0, 10.153, 8.912], [-4.037, 6.178, 8.899], [-3.859, 9.852, 9.02], [-0.362, 0.216, 9.912], [-3.868, 4.081, 9.916], [0.104, 8.166, 9.964], [-0.146, 4.18, 9.983], [-7.889, 3.653, 10.612], [-3.92, 7.939, 10.675], [-9.068, 6.192, 10.831], [-7.966, 9.081, 11.07], [1.774, 4.264, 11.367], [-2.04, 4.265, 11.388], [1.891, 7.782, 11.453], [-5.578, 3.9, 11.454], [-6.891, 6.823, 11.488], [-1.55, 8.618, 11.492], [-5.524, 9.714, 11.554], [-11.038, 4.984, 11.593], [-3.883, 5.149, 13.214], [2.101, 5.767, 13.319], [-6.828, 4.961, 13.3], [-5.456, 7.64, 13.328], [0.769, 2.986, 13.327], [-0.925, 5.436, 13.289], [0.373, 8.132, 13.341], [-2.234, 2.702, 13.319], [-8.395, 7.376, 13.41], [-5.24, 2.447, 13.361], [-0.606, 0.357, 13.382], [-7.03, 10.03, 13.475], [-4.136, 10.259, 13.442], [-2.573, 7.836, 13.423], [-9.652, 4.628, 13.476], [-5.366, 5.895, 14.463], [-3.764, 3.47, 14.428], [-0.821, 3.736, 14.437], [0.509, 6.432, 14.466], [-2.441, 6.112, 14.462], [-9.925, 8.058, 14.577], [-6.956, 8.321, 14.595], [-6.692, 3.235, 14.544], [-8.577, 10.737, 14.598], [-2.17, 1.057, 14.552], [-4.05, 8.574, 14.604], [-8.283, 5.661, 14.604], [-11.218, 5.363, 14.62], [-1.122, 8.805, 14.613], [-5.605, 10.98, 14.658], [0.568, 4.743, 15.682], [-2.356, 4.441, 15.656], [-5.266, 4.202, 15.673], [-3.943, 6.836, 15.704], [-6.85, 6.611, 15.73], [-8.508, 9.029, 15.76], [1.903, 7.405, 15.717], [-0.751, 2.076, 15.708], [-1.02, 7.098, 15.713], [-3.69, 1.801, 15.708], [-9.821, 6.37, 15.765], [-2.614, 9.556, 15.767], [-8.184, 3.952, 15.797], [-5.544, 9.273, 15.804], [-7.153, 11.704, 15.794], [-4.159, 10.268, 18.06], [-6.804, 4.922, 18.036], [-9.768, 4.657, 18.056], [-0.715, 0.371, 18.028], [-5.48, 7.568, 18.04], [-8.421, 7.322, 18.043], [0.639, 3.049, 18.023], [-2.3, 2.778, 18.011], [-5.234, 2.52, 18.022], [-7.118, 9.987, 18.056], [1.954, 5.704, 18.023], [-0.976, 5.424, 18.008], [-3.889, 5.164, 18.002], [0.356, 8.117, 18.017], [-2.566, 7.838, 18.023], [-2.616, 9.552, 20.336], [-5.289, 4.204, 20.339], [-8.231, 3.941, 20.338], [-7.165, 11.698, 20.34], [-3.953, 6.876, 20.337], [-6.896, 6.615, 20.344], [-9.84, 6.348, 20.343], [-0.746, 2.066, 20.336], [-3.687, 1.796, 20.333], [-5.558, 9.287, 20.339], [-8.504, 9.022, 20.342], [0.587, 4.74, 20.336], [-2.351, 4.469, 20.333], [1.926, 7.414, 20.336], [-1.014, 7.142, 20.335], [-6.71, 3.225, 21.514], [-5.373, 5.9, 21.517], [-8.318, 5.636, 21.519], [-11.261, 5.368, 21.518], [-4.036, 8.574, 21.514], [-6.98, 8.311, 21.518], [-9.925, 8.044, 21.517], [-0.831, 3.76, 21.514], [-3.769, 3.491, 21.512], [-5.642, 10.986, 21.516], [-8.586, 10.718, 21.517], [0.507, 6.435, 21.514], [-2.432, 6.164, 21.514], [-2.167, 1.086, 21.513], [-1.095, 8.839, 21.512], [-4.12, 10.271, 22.692], [-6.795, 4.921, 22.695], [-9.739, 4.657, 22.698], [-0.646, 0.378, 22.696], [-5.457, 7.596, 22.693], [-8.402, 7.333, 22.696], [0.692, 3.053, 22.696], [-2.248, 2.78, 22.693], [-5.189, 2.511, 22.691], [-7.062, 10.007, 22.694], [2.03, 5.727, 22.696], [-0.912, 5.454, 22.698], [-3.852, 5.185, 22.694], [0.425, 8.13, 22.694], [-2.516, 7.861, 22.693], [-2.569, 9.563, 24.995], [-5.258, 4.196, 24.987], [-8.206, 3.944, 24.988], [-7.122, 11.709, 25.0], [-3.912, 6.881, 24.992], [-6.867, 6.627, 24.999], [-9.791, 6.374, 25.005], [-0.687, 2.089, 25.006], [-3.63, 1.807, 25.008], [-5.515, 9.297, 24.992], [-8.454, 9.04, 25.007], [0.648, 4.758, 25.002], [-2.296, 4.468, 24.996], [1.968, 7.424, 25.007], [-0.962, 7.154, 25.002]]}}], "notes_on_the_results": {"notes": ["a negative interface energy may mean that the two crystals gain by reacting, or may come from where a free chemical potential was put in its range. The barrier is that of the arrangements found, and another search could give a different one", "the search could add or remove atoms at the chemical potentials given, as if from a reservoir, and the interface energy includes what that gained; had the two crystals been their only source, with pure elements left over or the alloy's proportions shifted, the same cells would give 0.42 J/m², or less if those elements reacted in turn", "along (001) this ordered alloy is a stack of pure planes, and the search tried only three of each face's four endings, so which parent compound's layer meets the contact, and a surplus of up to a plane, may come from that limit or from only a slight preference"]}, "run_times": ["structure search with the learned potential PET-MAD, 2 runs (237 to 287 atoms): 1,379 to 1,520 s each on 16 vCPUs (AMD EPYC).", "r²SCAN relaxation in our DFT code (237 atoms): 912 s on 16 vCPUs (AMD EPYC).", "r²SCAN single point in our DFT code (237 atoms): 1,702 s on 60 vCPUs (Intel Xeon).", "r²SCAN relaxation in our DFT code (287 atoms): 396 s on 60 vCPUs (AMD EPYC).", "r²SCAN single point in our DFT code (287 atoms): 211 s on 60 vCPUs (AMD EPYC)."]}